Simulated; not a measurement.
{"formula": "V(C4O4)F·2H2O", "space_group": "P2_1/c", "property": "orbital make-up of the electronic states", "method": {"name": "r²SCAN+U+rVV10 (U = 1 eV on V), with Löwdin's projections of the states", "program": "our DFT code", "known_error": "In our tests on eleven compounds of Cr to Ni, VASP's U, which acts on other orbitals than our DFT code's, gave the d states 1 to 9 points more of the valence edge, in one made the lowest empty state another band's, and moved the d states' centre up by up to 0.4 eV and the anion's p down by up to 0.6 in the five where those were compared, while another choice of orbitals often changes a share by 10 to 60% of itself."}, "notes": ["Our DFT code projects the states on free atoms' orbitals, made orthogonal by Löwdin's method, and our own script averages over energy, so counts and shares are approximate.", "A shell's centre is the mean energy of the middle 80% of its filled states, over all its element's atoms, and its marks are the means around their 10% and 90% points. Its count includes its share of the bonds, so a formally empty shell has one too.", "Energies are from the valence-band top, and states are counted down to −12 eV. A shell may have gaps between its marks, so its centre is a mean and needn't be a level. Weight in a distant band can pull a mark far out, and the centre too.", "The U lowers the filled states of the shell that it acts on and raises the empty ones, so these figures depend on its size.", "The shares of the highest filled and the lowest empty state are means over any states that are degenerate with them. Those within 0.3 eV can differ, since a flatter band nearby can outweigh that state.", "The rest of the states lies in shells that aren't named, such as most elements' outer s, or in no orbital, as between the atoms. Most metals' empty p shells aren't projected on, so their neighbours' counts and shares take in part of that weight.", "The remaining notes are on the crystal's structure and ground state.", "In our tests on oxides, the gap in r²SCAN with a U missed measured ones by 0.5 eV on average, and was about as often too wide as too narrow.", "r²SCAN+U+rVV10 can choose the wrong magnetic order, or give one to a crystal that really has none."], "caution": "Some of these results are doubtful; see the notes after them.", "structure": {"cell": {"a": 3.851, "b": 10.962, "c": 7.758, "beta": 103.7}, "sites": [["V", "2a", 0, 0, 0], ["H", "4e", 0.1341, 0.2326, 0.9864], ["H", "4e", 0.2139, 0.7016, 0.6849], ["C", "4e", 0.3269, 0.028, 0.3845], ["C", "4e", 0.4718, 0.0842, 0.5573], ["O", "4e", 0.0338, 0.6704, 0.5822], ["O", "4e", 0.1121, 0.067, 0.248], ["O", "4e", 0.434, 0.1862, 0.6223], ["F", "2b", 0.5, 0, 0]], "relaxed_in": "r²SCAN+U+rVV10 (U = 1 eV on V)", "starting_structure": "a measured one from the Crystallography Open Database"}, "values": {"filled_shells": {"V 3d": {"electrons_per_atom": 3.0, "centre_eV": -2.49, "lower_mark_eV": -7.1, "upper_mark_eV": -0.1}, "H 1s": {"electrons_per_atom": 0.4, "centre_eV": -8.77, "lower_mark_eV": -10.0, "upper_mark_eV": -5.1}, "C 2p": {"electrons_per_atom": 2.2, "centre_eV": -6.26, "lower_mark_eV": -10.2, "upper_mark_eV": -1.4}, "O 2p": {"electrons_per_atom": 4.8, "centre_eV": -5.04, "lower_mark_eV": -9.0, "upper_mark_eV": -1.7}, "F 2p": {"electrons_per_atom": 5.6, "centre_eV": -5.45, "lower_mark_eV": -7.1, "upper_mark_eV": -4.0}}, "shares_within_0.3_eV_of_the_valence_band_top_percent": {"V 3d": 48, "O 2p": 33, "C 2p": 13, "F 2p": 4, "the rest": 2}, "shares_within_0.3_eV_of_the_conduction_band_bottom_percent": {"V 3d": 85, "O 2p": 10, "F 2p": 2, "C 2p": 1, "the rest": 2}, "shares_of_the_highest_filled_state_percent": {"V 3d": 48, "O 2p": 33, "C 2p": 12, "F 2p": 4, "the rest": 3}, "shares_of_the_lowest_empty_state_percent": {"V 3d": 86, "O 2p": 9, "F 2p": 2, "C 2p": 2, "the rest": 2}}, "ground_state": {"method": "r²SCAN+U+rVV10", "program": "our DFT code", "energy_above_hull_meV_per_atom": 180, "magnetic_order": "antiferromagnetic"}, "notes_on_the_results": {"notes": ["What a shell has below the lowest energy that is counted, as in the 2s bands of N, O and F, is left out, so its count can be short. That limit may run through a band here, so the marks and centres of H 1s and C 2p may depend on it.", "The remaining notes are on the crystal's structure and ground state.", "The electrons with a U may settle in several states, and this is the lowest that a search found in this cell."]}, "run_times": {"this_property": ["Our DFT code, r²SCAN+U+rVV10 single point with density of states (64 atoms, 48 k-points, 320-point k-mesh for the density of states, spin-polarised): 5.5 min on 16 vCPUs (AMD EPYC)."]}}